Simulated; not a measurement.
{"material": "amorphous Be₀.₆Sr₀.₄O₁ on monolayer MoTe₂", "family": "amorphous insulators on monolayer channels", "design": {"channel": "MoTe2", "host": "Be", "guest": "Sr", "share": 0.4, "nitrogen": 0}, "what": "one cell of amorphous Be₀.₆Sr₀.₄O₁", "formula": "Be38Sr25O63", "method": "Quenched from the melt with the learned potential PET-MAD, which also gave the vibrations, and relaxed with its cell in r²SCAN (our DFT code). The gap with vibrations is from one snapshot, so its difference from the gap at rest is noisy. A gap is at Γ. It passes over one filled level for every 20 anions, and up to as many empty ones that are spread over fewer than ten atoms. The optical permittivity is from r²SCAN in VASP.", "check_against_measurements": {"summary": "This method failed its check, against 20 barriers for holes by photoemission on MoS₂ and WS₂ of one or more layers. A change of insulator was 1.31 eV off (root mean square), where 0.5 was allowed and predicting no change gives 1.28. The values were 1.0 eV off, and the worst, one each of TiO₂ and ZnO, 2.5 eV. Three changes of channel on silica were 0.95 eV off, against 0.57. Six conduction edges by internal photoemission were from 0.4 eV too low to 1.4 eV too high. These figures are from before hydrogen was tethered to the anions in the melt. The channel's gap, which the barrier for electrons subtracts, is unchecked, as are the density, the permittivity and the bonds.", "properties": {}}, "caveats": ["By our own rule, a cell is partly crystallised if its cations' strongest Bragg peak is over half a perfect crystal's. Glassy ones have 0.15 to 0.4 of it, and some lie between.", "The hybrid's gaps of these glasses can miss those of real films by about 2 eV either way. Silica's is 9.9 eV against a measured 8.9 (Afanas'ev and Stesmans, 2000)."], "quench_ps": 14.4, "partly_crystallised": false, "density_g_cm3": 3.716, "optical_permittivity_zz": 2.936, "gap_ev": {"r2scan": 4.191, "hse06": 5.203, "dielectric_dependent_pbe0": 6.771, "dielectric_dependent_pbe0_with_vibrations": 6.409}, "cations": {"Be": {"anions_around": 3.5, "median_bond_angstrom": 1.598}, "Sr": {"anions_around": 6.6, "median_bond_angstrom": 2.576}}, "largest_force_left_ev_angstrom": 0.034, "structure_from_learned_potential": {"lattice_angstrom": [[11.67, 0.0, 0.0], [0.0, 11.67, 0.0], [0.0, 0.0, 11.67]], "sites_fractional": [["Be", 0.6873, 0.3435, 0.54], ["Sr", 0.1882, 0.3729, 0.4875], ["Be", 0.9711, 0.4407, 0.1432], ["O", 0.6443, 0.1326, 0.6766], ["O", 0.6232, 0.6277, 0.9975], ["O", 0.871, 0.1962, 0.692], ["Be", 0.8991, 0.685, 0.5731], ["O", 0.0249, 0.5445, 0.211], ["O", 0.235, 0.6182, 0.1312], ["O", 0.3403, 0.8904, 0.3634], ["Sr", 0.2232, 0.4098, 0.1133], ["Be", 0.702, 0.5267, 0.5948], ["O", 0.3774, 0.1864, 0.7434], ["O", 0.4091, 0.9451, 0.5802], ["Be", 0.4171, 0.8884, 0.7107], ["Be", 0.6351, 0.7272, 0.2867], ["Be", 0.854, 0.9157, 0.5444], ["O", 0.1135, 0.8939, 0.7722], ["Sr", 0.6332, 0.486, 0.1962], ["O", 0.8903, 0.3186, 0.3808], ["Sr", 0.4151, 0.5505, 0.6233], ["Be", 0.7531, 0.1638, 0.7462], ["O", 0.8391, 0.4692, 0.1013], ["Be", 0.0492, 0.8504, 0.6528], ["O", 0.6825, 0.4023, 0.6554], ["O", 0.141, 0.9572, 0.2656], ["O", 0.4874, 0.4904, 0.356], ["Sr", 0.755, 0.2662, 0.0626], ["Sr", 0.8591, 0.6943, 0.119], ["O", 0.3717, 0.3874, 0.9628], ["O", 0.6992, 0.2779, 0.2578], ["Be", 0.1051, 0.6315, 0.155], ["O", 0.5839, 0.1075, 0.1637], ["Sr", 0.5574, 0.2931, 0.7982], ["O", 0.1025, 0.4094, 0.6809], ["Be", 0.576, 0.724, 0.0773], ["O", 0.978, 0.947, 0.5782], ["O", 0.5987, 0.5935, 0.542], ["O", 0.08, 0.1259, 0.7897], ["O", 0.1457, 0.2249, 0.0137], ["O", 0.9842, 0.73, 0.6758], ["Be", 0.4785, 0.3543, 0.0289], ["Be", 0.0868, 0.6797, 0.5827], ["O", 0.3702, 0.728, 0.514], ["Sr", 0.612, 0.9891, 0.9119], ["Sr", 0.9015, 0.4157, 0.724], ["Be", 0.5755, 0.2256, 0.2428], ["Be", 0.3904, 0.0968, 0.8372], ["O", 0.0773, 0.0073, 0.9708], ["Be", 0.4668, 0.1514, 0.0968], ["Be", 0.9063, 0.4805, 0.9839], ["Sr", 0.8877, 0.5254, 0.3776], ["O", 0.7647, 0.0088, 0.5161], ["O", 0.9028, 0.0143, 0.8264], ["Sr", 0.9518, 0.1486, 0.5006], ["Sr", 0.2113, 0.295, 0.8219], ["O", 0.1561, 0.1739, 0.488], ["O", 0.4856, 0.2392, 0.347], ["Be", 0.2539, 0.8977, 0.2652], ["O", 0.5444, 0.8448, 0.7541], ["Sr", 0.1669, 0.155, 0.2812], ["Be", 0.0243, 0.2862, 0.0421], ["Be", 0.7824, 0.7886, 0.3632], ["O", 0.9387, 0.198, 0.9736], ["O", 0.7445, 0.6576, 0.3021], ["O", 0.3889, 0.3667, 0.5221], ["Be", 0.3782, 0.4766, 0.8681], ["Be", 0.5869, 0.5099, 0.4391], ["O", 0.5981, 0.3975, 0.9879], ["Be", 0.9333, 0.2489, 0.2766], ["Be", 0.2175, 0.7555, 0.0765], ["O", 0.9363, 0.1184, 0.2851], ["O", 0.5433, 0.6911, 0.2023], ["O", 0.451, 0.1233, 0.9573], ["Sr", 0.3614, 0.6632, 0.3021], ["Sr", 0.7522, 0.6879, 0.8104], ["O", 0.9998, 0.3098, 0.1799], ["Sr", 0.2716, 0.0012, 0.0275], ["O", 0.8236, 0.7906, 0.5026], ["Be", 0.2649, 0.7375, 0.6096], ["Be", 0.7516, 0.3061, 0.3768], ["O", 0.0672, 0.7461, 0.1019], ["Sr", 0.4561, 0.1656, 0.5428], ["Sr", 0.038, 0.8334, 0.3959], ["Sr", 0.6013, 0.8148, 0.5536], ["O", 0.8633, 0.8517, 0.2769], ["Be", 0.0552, 0.9923, 0.8412], ["O", 0.7068, 0.2244, 0.4867], ["Be", 0.8454, 0.108, 0.9284], ["Be", 0.1824, 0.5094, 0.704], ["O", 0.3003, 0.3367, 0.2977], ["Be", 0.4214, 0.3676, 0.3872], ["O", 0.497, 0.529, 0.8344], ["Be", 0.8623, 0.929, 0.9247], ["O", 0.8159, 0.5848, 0.6193], ["O", 0.8061, 0.0096, 0.0141], ["O", 0.6426, 0.843, 0.3472], ["O", 0.198, 0.609, 0.6196], ["Be", 0.7101, 0.1169, 0.5638], ["Sr", 0.0494, 0.7083, 0.879], ["O", 0.2769, 0.4991, 0.7941], ["Be", 0.2437, 0.8566, 0.8183], ["O", 0.3416, 0.9725, 0.8182], ["O", 0.0041, 0.6428, 0.4848], ["O", 0.8789, 0.5498, 0.8813], ["O", 0.5473, 0.8406, 0.033], ["Be", 0.3907, 0.2448, 0.2463], ["O", 0.0246, 0.4223, 0.0057], ["O", 0.297, 0.8354, 0.1573], ["O", 0.1557, 0.8098, 0.5657], ["Be", 0.9521, 0.1195, 0.7586], ["O", 0.6966, 0.4293, 0.4353], ["O", 0.7329, 0.1755, 0.8751], ["Be", 0.5797, 0.519, 0.9389], ["Sr", 0.4874, 0.9255, 0.2146], ["Sr", 0.4322, 0.7316, 0.892], ["O", 0.8651, 0.8021, 0.9318], ["O", 0.2377, 0.7919, 0.9418], ["Be", 0.0625, 0.1391, 0.9514], ["Sr", 0.9784, 0.9583, 0.1415], ["Sr", 0.2098, 0.0324, 0.6321], ["Be", 0.3634, 0.8587, 0.4867], ["O", 0.3555, 0.1257, 0.1793], ["Sr", 0.7454, 0.0356, 0.2979], ["O", 0.4815, 0.2943, 0.143], ["O", 0.3186, 0.7857, 0.7259]]}, "structure_after_r2scan": {"lattice_angstrom": [[11.727, 0.055, -0.099], [0.055, 11.516, -0.173], [-0.099, -0.173, 11.721]], "sites_fractional": [["Be", 0.6849, 0.3441, 0.5416], ["Sr", 0.1893, 0.3809, 0.49], ["Be", 0.9739, 0.4441, 0.1439], ["O", 0.6427, 0.1367, 0.6682], ["O", 0.6239, 0.6275, 0.0041], ["O", 0.868, 0.1915, 0.6896], ["Be", 0.9026, 0.6814, 0.5723], ["O", 0.0227, 0.5535, 0.2123], ["O", 0.2329, 0.6186, 0.1303], ["O", 0.3406, 0.8886, 0.3645], ["Sr", 0.2283, 0.407, 0.1156], ["Be", 0.7044, 0.5274, 0.5863], ["O", 0.3743, 0.1861, 0.7443], ["O", 0.4094, 0.9429, 0.5836], ["Be", 0.4176, 0.8854, 0.7123], ["Be", 0.6319, 0.7305, 0.2868], ["Be", 0.8587, 0.9156, 0.5427], ["O", 0.1164, 0.8913, 0.7713], ["Sr", 0.6298, 0.4882, 0.1964], ["O", 0.8906, 0.3207, 0.3823], ["Sr", 0.4209, 0.5544, 0.6284], ["Be", 0.7505, 0.1624, 0.7432], ["O", 0.841, 0.4668, 0.0999], ["Be", 0.052, 0.848, 0.6523], ["O", 0.6795, 0.4068, 0.6563], ["O", 0.1376, 0.9554, 0.275], ["O", 0.4878, 0.4908, 0.357], ["Sr", 0.7546, 0.261, 0.0659], ["Sr", 0.8548, 0.6919, 0.1142], ["O", 0.371, 0.3888, 0.963], ["O", 0.6964, 0.2857, 0.259], ["Be", 0.1035, 0.6338, 0.1511], ["O", 0.5848, 0.1094, 0.1615], ["Sr", 0.5571, 0.2954, 0.7971], ["O", 0.1023, 0.4117, 0.684], ["Be", 0.5725, 0.7258, 0.0816], ["O", 0.9816, 0.9482, 0.5808], ["O", 0.5996, 0.602, 0.5434], ["O", 0.0769, 0.1236, 0.7924], ["O", 0.1464, 0.2225, 0.0151], ["O", 0.9893, 0.727, 0.6734], ["Be", 0.4765, 0.3509, 0.0297], ["Be", 0.0899, 0.6742, 0.5812], ["O", 0.3675, 0.7246, 0.5109], ["Sr", 0.6114, 0.9888, 0.9197], ["Sr", 0.9016, 0.4151, 0.7177], ["Be", 0.5749, 0.2288, 0.2439], ["Be", 0.3905, 0.0974, 0.8377], ["O", 0.0743, 0.0045, 0.9706], ["Be", 0.4659, 0.1527, 0.0973], ["Be", 0.9077, 0.4755, 0.9834], ["Sr", 0.8857, 0.5268, 0.3718], ["O", 0.7696, 0.0093, 0.5134], ["O", 0.9019, 0.0108, 0.8248], ["Sr", 0.9535, 0.1493, 0.4979], ["Sr", 0.2083, 0.2978, 0.8258], ["O", 0.1581, 0.1766, 0.4907], ["O", 0.4867, 0.2379, 0.3478], ["Be", 0.2521, 0.898, 0.2669], ["O", 0.5458, 0.8407, 0.7561], ["Sr", 0.1668, 0.1555, 0.2836], ["Be", 0.0262, 0.2868, 0.0447], ["Be", 0.7826, 0.7896, 0.3609], ["O", 0.9388, 0.2014, 0.9726], ["O", 0.7412, 0.6588, 0.2981], ["O", 0.3924, 0.3693, 0.5238], ["Be", 0.3794, 0.477, 0.8698], ["Be", 0.5857, 0.5155, 0.4407], ["O", 0.5961, 0.3941, 0.9938], ["Be", 0.935, 0.2523, 0.2765], ["Be", 0.2168, 0.7554, 0.0737], ["O", 0.9355, 0.1205, 0.281], ["O", 0.5369, 0.6949, 0.2042], ["O", 0.4499, 0.1273, 0.9586], ["Sr", 0.36, 0.6622, 0.3021], ["Sr", 0.743, 0.6794, 0.81], ["O", 0.0031, 0.3127, 0.1834], ["Sr", 0.2709, 0.0024, 0.0227], ["O", 0.8292, 0.7887, 0.4987], ["Be", 0.2661, 0.7337, 0.605], ["Be", 0.7526, 0.3094, 0.3787], ["O", 0.0656, 0.747, 0.0946], ["Sr", 0.4507, 0.1644, 0.5433], ["Sr", 0.0381, 0.8251, 0.3946], ["Sr", 0.6072, 0.8223, 0.5553], ["O", 0.8635, 0.8506, 0.2755], ["Be", 0.0544, 0.9891, 0.8406], ["O", 0.7119, 0.2262, 0.4827], ["Be", 0.8463, 0.1096, 0.9246], ["Be", 0.1857, 0.5108, 0.7042], ["O", 0.2999, 0.3371, 0.302], ["Be", 0.4227, 0.3686, 0.3904], ["O", 0.4993, 0.5253, 0.8388], ["Be", 0.8607, 0.929, 0.9228], ["O", 0.8183, 0.5848, 0.6165], ["O", 0.808, 0.0146, 0.0127], ["O", 0.6442, 0.8482, 0.3484], ["O", 0.2029, 0.6019, 0.613], ["Be", 0.7136, 0.1201, 0.5596], ["Sr", 0.0453, 0.7083, 0.8784], ["O", 0.2795, 0.5029, 0.7951], ["Be", 0.2437, 0.8505, 0.816], ["O", 0.3443, 0.9702, 0.8191], ["O", 0.0074, 0.6341, 0.4837], ["O", 0.8776, 0.5447, 0.8819], ["O", 0.5431, 0.843, 0.0371], ["Be", 0.3899, 0.2443, 0.2485], ["O", 0.0285, 0.4239, 0.0102], ["O", 0.293, 0.8402, 0.155], ["O", 0.1557, 0.8057, 0.5648], ["Be", 0.9498, 0.1132, 0.7544], ["O", 0.6975, 0.4352, 0.4431], ["O", 0.7321, 0.1746, 0.8716], ["Be", 0.5803, 0.5161, 0.9447], ["Sr", 0.4827, 0.9307, 0.2184], ["Sr", 0.4323, 0.7313, 0.8928], ["O", 0.859, 0.8005, 0.9286], ["O", 0.2379, 0.7887, 0.9393], ["Be", 0.0612, 0.1381, 0.9492], ["Sr", 0.9807, 0.9553, 0.1412], ["Sr", 0.2088, 0.0309, 0.6333], ["Be", 0.3647, 0.8563, 0.4871], ["O", 0.3561, 0.1231, 0.18], ["Sr", 0.7464, 0.0357, 0.2951], ["O", 0.4756, 0.2961, 0.1453], ["O", 0.3209, 0.7802, 0.7238]]}, "run_times": ["r²SCAN and HSE06 on the channel in our DFT code, 2 runs (3 to 12 atoms): 17 to 235 s each on 16 vCPUs (AMD EPYC, Intel Xeon).", "melt, quench and vibrations of the glass with PET-MAD, 6 runs (126 atoms): 2,627 to 2,854 s each on 4 vCPUs (AMD EPYC).", "r²SCAN relaxation of the glass in our DFT code, 6 runs (126 atoms): 88 to 241 s each on 16 vCPUs (AMD EPYC).", "levels of the glass in our DFT code, once with HSE06 and twice with dielectric-dependent PBE0, 6 runs (126 atoms): 231 to 379 s each on 16 vCPUs (AMD EPYC).", "melt and quench of the film with PET-MAD, 16 runs (182 atoms): 2,975 to 3,681 s each on 4 vCPUs (AMD EPYC).", "relaxation of the sheet on the film with PET-MAD and D3, 16 runs (218 atoms): 754 to 1,053 s each on 4 vCPUs (AMD EPYC).", "r²SCAN+rVV10 relaxation of the stack in our DFT code, 16 runs (218 atoms): 121 to 629 s each on 16 vCPUs (AMD EPYC, Intel Xeon)."]}